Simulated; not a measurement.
{"formula": "SrEuBr2F2", "space_group": "P4mm", "property": "relaxed structure and formation energy", "method": {"name": "r²SCAN+rVV10", "program": "dft"}, "notes": ["A learned potential took the relaxation's first steps, and DFT finished it. No distortion of lower symmetry was looked for, except any that an order of spins or orbitals brings, so the crystal may be unstable against one.", "The hull is built from a list of measured and predicted phases of these elements, in the same method. Most of those were relaxed by a learned potential and then loosely by DFT, which in a few left the potential's cell as it was.", "A label such as Br1 counts that element's sites, in the structure's order.", "Our list of phases has no other structure of this formula, so none was compared.", "r²SCAN can make the volume of a compound of divalent Eu 5% too small.", "r²SCAN+rVV10 can choose the wrong magnetic order, or give one to a crystal that really has none."], "caution": "Some of these results are doubtful; see the notes after them.", "values": {"formation_energy_eV_per_atom": -3.376, "energy_above_hull_meV_per_atom": 0, "cohesive_energy_eV_per_atom": 4.89, "band_gap_eV": 1.32, "gap_is_direct": false, "least_direct_gap_eV": 1.38, "density_g_per_cm3": 5.7, "volume_Å3_per_atom": 21.23, "magnetic_order": "ferromagnetic", "kind_of_order_is_decided_in_this_method": false, "net_moment_μB_per_formula_unit": 7.0, "dimensions_of_bonding": 3, "is_polar": true, "nearest_neighbours_Å": {"Sr–F": 2.49, "Eu–F": 2.51, "Eu–Br": 3.18, "Sr–Br": 3.2}, "neighbours": {"Sr": "4 F at 2.49 Å and 5 Br (4 at 3.20 and 1 at 3.38 Å) [1 more Br at 3.90 Å]", "Eu": "4 F at 2.51 Å and 5 Br (4 at 3.18 and 1 at 3.32 Å) [1 more Br at 3.97 Å]", "Br1": "4 Eu at 3.18 Å and 1 Sr at 3.38 Å", "Br2": "4 Sr at 3.20 Å and 1 Eu at 3.32 Å", "F": "2 Sr at 2.49 Å and 2 Eu at 2.51 Å"}, "lowest_mixture_of_other_formulas": [{"formula": "EuBrF", "space_group": "P4/nmm", "share_of_atoms": 0.5, "formation_energy_eV_per_atom": -3.324, "structure_is_by_analogy": true}, {"formula": "SrBrF", "space_group": "P4/nmm", "share_of_atoms": 0.5, "formation_energy_eV_per_atom": -3.429, "structure_is_from": "the Materials Project"}], "energy_above_that_mixture_meV_per_atom": 0}, "structure": {"cell": {"a": 4.182, "c": 7.281}, "sites": [["Sr", "1a", 0, 0, 0], ["Eu", "1b", 0.5, 0.5, 0.3761], ["Br", "1a", 0, 0, 0.5352], ["Br", "1b", 0.5, 0.5, 0.8314], ["F", "2c", 0.5, 0, 0.1858]], "relaxed_in": "r²SCAN+rVV10", "before_relaxation": {"source": "a calculated one, made by putting other elements into a structure from the Materials Project or the Crystallography Open Database and relaxing it with the learned potential PET-OMat", "space_group": "P4mm", "cell": {"a": 4.115, "c": 8.709}, "sites": [["Sr", "1a", 0, 0, 0], ["Eu", "1b", 0.5, 0.5, 0.3314], ["Br", "1a", 0, 0, 0.4844], ["Br", "1b", 0.5, 0.5, 0.8383], ["F", "2c", 0.5, 0, 0.1643]]}}, "notes_on_the_results": {"notes": ["The lowest orders that were compared lie within 1 meV per magnetic atom of each other, so in this method the crystal would order only below about 10 K, if at all, unless other pairs of spins couple more strongly.", "The crystal's relaxation moved far from the starting structure.", "Through its 5 Br and 4 F, Sr shares faces with 4 Sr, edges with 8 Eu, and corners with 4 Sr. Through its 5 Br and 4 F, Eu shares faces with 4 Eu, edges with 8 Sr, and corners with 4 Eu.", "The crystal's strongest bonds, judged by their lengths, formed layers before its relaxation, and now form a three-dimensional network. A bond that joins them, Eu–Br, has shortened from 4.41 to 3.32 Å.", "The formation energy is relative to fcc Sr (ferromagnetic in r²SCAN+rVV10, unlike the real metal; the moments lower that metal by about 8 meV per Sr atom), distorted bcc Eu (antiferromagnetic in r²SCAN+rVV10), solid Br₂ and F₂ molecules.", "The magnetic order is undecided, since the lowest states are too close to rank with confidence.", "The gap depends on the order: in r²SCAN+rVV10 and on the same k-points, another state, with opposed spins and no net moment, has a gap that is 0.12 eV wider.", "The band gap is indirect, from A to Γ. Both edges of the gap belong to the majority spin. The least direct gap within one spin lies at Γ. r²SCAN puts europium's filled 4f states too high, so the real gap may be much wider than r²SCAN's."], "on_the_method": {"known_error": "On compounds with a large volume per atom in our tests, it missed measured formation enthalpies by 0.06 eV per atom and volumes by 1.7% on average. Its competing phases and elements may have used any of our builds. Put on one zero, their energies agreed within 0.13 meV per atom in nine of ten, but about one magnetic run in fifty ended in another state."}}, "run_times": {"relaxation_and_ground_state": ["r²SCAN+rVV10 single point, 16 runs (spin-polarised): from 6 s (6 atoms, 75 k-points, light settings) to 31 s (12 atoms, 150 k-points) on 4 vCPUs, summing to 4.5 min.", "r²SCAN+rVV10 relaxation, 2 runs (6 atoms, 64 k-points, spin-polarised): 23 s (2 steps) and 33 s (8 steps) on 4 vCPUs (Intel Xeon).", "r²SCAN+rVV10 single point with band energies (6 atoms, 300 k-points, bands at 67 k-points, spin-polarised): 23 s on 16 vCPUs (Intel Xeon).", "r²SCAN+rVV10 single point with band energies (6 atoms, 300 k-points, bands at 12 k-points, spin-polarised): 33 s on 4 vCPUs (Intel Xeon).", "Together these used 30 vCPU-minutes."]}}